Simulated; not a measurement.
{"formula": "YZr2Cu", "space_group": "Immm", "property": "optical response and colour of a metal", "method": {"name": "r²SCAN", "program": "dft", "known_error": "In our tests on 21 metals, its reflectance near 633 nm missed the measured one by 4 percentage points in the median, but by 19 to 28 in copper, TiN and AuAl₂, and in an earlier test by 38 in VN."}, "notes": ["The spectrum is that of independent particles, without local fields or spin–orbit coupling. The free electrons' damping isn't calculated, but taken as 0.1 eV. The transitions between bands are smeared by 0.1 eV, and their lifetimes, which would smooth peaks and dips, are left out.", "A reflectance is a flat surface's at normal incidence, and the colour is that of its mirror reflection in daylight. They and ε are means over polarisations. The film is free-standing and has that mean ε, and the sunlight is AM1.5G. The sphere is far smaller than the wavelength, and a value for a range is a mean over photon energy. The dip is the lowest clear local minimum from 390 to 750 nm, and its place is only rough.", "r²SCAN puts the filled d bands of Cu too high, so any transitions from them begin too low, in a true metal by some tenths of an eV.", "The lowest plasmon is taken as the first energy at which ε₁ rises through zero with an ε₂ under 2, or under 5 if that zero is sharp. The strongest peak of energy loss can lie far higher. Over 8 eV ε₁ often grazes zero, so the plasmon can be many eV wide, and another zero could have counted. Its energy hasn't been tested against measurement."], "structure": {"cell": {"a": 3.32, "b": 4.962, "c": 10.8}, "sites": [["Y", "2a", 0, 0, 0], ["Zr", "4j", 0.5, 0, 0.2898], ["Cu", "2c", 0.5, 0.5, 0]], "relaxed_in": "r²SCAN", "starting_structure": "a calculated one from the Alexandria database"}, "values": {"unscreened_plasma_energy_of_free_electrons_eV": 4.06, "least_unscreened_plasma_energy_over_polarisations_eV": 3.18, "polarisation_of_plasmon_and_onset": "along b", "lowest_plasmon_eV": 13.71, "interband_onset_eV": null, "reflectance_percent": {"450 nm": 55, "550 nm": 54, "633 nm": 55, "650 nm": 56}, "permittivity_at_633_nm": {"ε1": -1.7, "ε2": 19}, "dip_in_reflectance": {"wavelength_nm": 570, "reflectance_percent": 53}, "interband_ε2": {"0.5 eV": 42, "0.75 eV": 36, "1 eV": 31, "1.25 eV": 33, "1.5 eV": 30, "2 eV": 19, "3 eV": 11, "5 eV": 8.0}, "plasmonic_quality_−ε1/ε2_at_633_nm": 0.09, "colour_CIELAB": {"L*": 79, "a*": -1, "b*": 0, "C*": 1}, "sunlight_absorbed_by_an_opaque_piece_percent": 41, "daylight_through_a_10_nm_film_percent": 22, "width_of_hyperbolic_range_eV": 0.0, "absorption_of_a_small_sphere_in_water_um2_per_um3": {"400 to 700 nm": 17, "700 to 1350 nm": 4.9}, "mean_interband_ε2_from_800_to_2500_nm": 34}, "ground_state": {"method": "r²SCAN", "program": "dft", "energy_above_hull_meV_per_atom": 80, "magnetic_order": "none"}, "notes_on_the_results": {"notes": ["The free electrons' plasma energy is 4.06 eV (4.4 along a, 4.5 along b and 3.2 along c). The plasmon is given for light polarised along b, where the crystal conducts best. That polarisation's ε₁ first rises through zero at 1.02 eV, but with an ε₂ of 35 that is too damped to count as a plasmon. The lowest zero that is sharp, or has little loss, is the plasmon at 13.71 eV.", "Up to 8 eV, the mean ε₂ of the transitions between bands has a local peak of 4.0 at 7.4 eV. For light polarised along b, the ε₂ of the transitions between bands is already over 1 at 0.3 eV, the lowest energy that is looked at, so no onset is given. A clear window, in which it stays under 1 just above the plasmon, is looked for only where the plasmon lies under 5 eV.", "At 633 nm, depending on the polarisation, it reflects 55% along a, 57% along b and 53% along c, a contrast of 4 points.", "The absorption of a small sphere of it in water has no strong, clear peak between 0.5 and 5 eV, but rises to 65 μm² per μm³ by 5 eV. The sphere's plasmon needs ε₁ near −3.5 and a small ε₂.", "From 1.24 eV to 1.56 eV, ε₁ is negative for one polarisation and positive for another, and that is the widest of several such stretches. But to count as hyperbolic it has to be larger in size than ε₂ in both, and no such range is 0.05 eV wide. Within that stretch it comes nearest at 1.48 eV, where ε is 1.2 + 26i along a, −2.3 + 33i along b and −7.6 + 35i along c."]}, "run_times": {"this_property": ["r²SCAN single point with independent-particle optics (4 atoms, 648 k-points, 324-point k-mesh for the optics, 69 bands, k·p interpolation between the k-points): 69 s on 4 vCPUs (Intel Xeon)."]}}